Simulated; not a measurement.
{"formula": "RbKGeSeS2", "space_group": "C2/m", "property": "band gap under pressure", "method": {"name": "r²SCAN+rVV10, from cells of slightly less and more volume with the shape and atoms relaxed, at 0 K", "program": "dft", "known_error": "In our tests of r²SCAN on nine mostly stiff crystals without moments, the gap's dE/d ln V was on average 1.0 eV from the measured one and its dE/dP 7 meV per GPa, though a soft crystal's error per GPa can be many times that."}, "notes": ["The remaining notes are on the crystal's structure and ground state.", "The gap in r²SCAN+rVV10 is typically 20 to 30% too narrow, by our tests."], "caution": "Some of these results are doubtful; see the notes after them.", "values": {"gap_slope_with_pressure_meV_per_GPa": -10.4, "gap_slope_with_log_volume_eV": 0.2, "least_direct_gap_slope_with_log_volume_eV": 0.34, "hydrostatic_bulk_modulus_GPa": 19.6}, "structure": {"cell": {"a": 13.35, "b": 6.808, "c": 9.718, "beta": 126.37}, "sites": [["Rb", "4i", 0.207, 0, 0.8313], ["K", "4i", 0.4206, 0, 0.6338], ["Ge", "4i", 0.1224, 0, 0.1874], ["Se", "4i", 0.1136, 0, 0.4159], ["S", "4g", 0, 0.2473, 0], ["S", "4i", 0.3026, 0, 0.2361]], "relaxed_in": "r²SCAN+rVV10", "starting_structure": "a calculated one from the Open Quantum Materials Database"}, "ground_state": {"method": "r²SCAN+rVV10", "program": "dft", "energy_above_hull_meV_per_atom": 0, "band_gap_eV": 2.17, "magnetic_order": "none"}, "notes_on_the_results": {"notes": ["With 2% less and more volume (steps of 0.02 in ln V), and the shape and atoms relaxed, the pressure changes by +0.41 and −0.37 GPa, which is a bulk modulus of 19.6 GPa. Each 1% of volume changes a by 0.39%, b by 0.34% and c by 0.38%, and the angles too.", "The r²SCAN+rVV10 gap changes by −3 meV when squeezed and by +5 meV when stretched, so dE/d ln V is 0.20 eV and dE/dP is −10.4 meV per GPa.", "The least direct gap changes by −7 meV when squeezed and by +7 meV when stretched, so its dE/d ln V is 0.34 eV and its dE/dP is −17.3 meV per GPa.", "A slope of under 1 eV in the volume is within the method's error, so even its sign is unsure."]}, "run_times": {"this_property": ["r²SCAN+rVV10 relaxation in a fixed cell, 9 runs (12 atoms, 120 k-points): from 7 s (1 step) to 38 s (5 steps) on 16 vCPUs, summing to 2.1 min.", "r²SCAN+rVV10 single point with band energies, 3 runs (12 atoms, 36 k-points, bands at 49 k-points): 5 to 7 s each on 16 vCPUs, summing to 18 s.", "Together these used 39 vCPU-minutes."]}}